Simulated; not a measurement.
{"formula": "AgBiO2", "space_group": "C2/m", "property": "elastic stiffness", "method": {"name": "r²SCAN, from the stresses under strains of about 1% with the atoms relaxed, at 0 K", "program": "dft", "known_error": "In our tests of r²SCAN on semiconductors and insulators without moments, the bulk modulus was typically 6% from the measured one (167 crystals), and the shear modulus 4%, mostly too high (57)."}, "notes": ["The constants are the independent ones, in Voigt's notation, with x along a and y in the plane of a and b.", "The first three moduli are a polycrystal's, as Hill's means of Reuss's and Voigt's bounds, and they give the sound speeds and the Debye temperature. The hydrostatic bulk modulus is a single crystal's, in the limit of zero pressure. The minimum conductivity is Cahill's estimate of what vibrations alone would carry in the same solid fully disordered, at high temperature, and isn't the crystal's.", "An elastically stable crystal can still have unstable vibrations.", "The values leave out spin–orbit coupling.", "The remaining notes are on the crystal's structure and ground state.", "r²SCAN puts Cu's and Ag's filled d levels too high, so such a compound's gap is typically 0.8 to 1.5 eV too narrow, and can close.", "With spin–orbit coupling a gap in r²SCAN is usually too narrow, so it needn't be nearer the real one than the gap without."], "caution": "Some of these results are doubtful; see the notes after them.", "structure": {"cell": {"a": 12.486, "b": 3.522, "c": 6.773, "beta": 97.21}, "sites": [["Ag", "2a", 0, 0, 0], ["Ag", "2d", 0, 0.5, 0.5], ["Bi", "4i", 0.246, 0, 0.7359], ["O", "4i", 0.1572, 0, 0.1377], ["O", "4i", 0.335, 0, 0.4868]], "relaxed_in": "r²SCAN", "starting_structure": "a calculated one from the Alexandria database"}, "values": {"bulk_modulus_GPa": 47.0, "shear_modulus_GPa": 12.6, "young_modulus_GPa": 34.8, "poisson_ratio": 0.38, "elastically_stable": true, "elastic_constants_GPa": {"C11": 119, "C12": 25.8, "C13": 26.7, "C22": 101, "C23": 28.8, "C33": 59.3, "C44": 10.5, "C55": 13.3, "C66": 5.1, "C15": 10.7, "C25": 5.0, "C35": -1.7, "C46": 5.4}, "density_g_per_cm3": 7.84, "hydrostatic_bulk_modulus_GPa": 44.9, "bulk_modulus_bounds_GPa": [44.9, 49.1], "shear_modulus_bounds_GPa": [6.3, 19.0], "universal_anisotropy_index": 10, "bulk_over_shear_modulus": 3.72, "young_moduli_along_x_y_z_GPa": [95.9, 83.8, 45.9], "linear_compressibilities_along_x_y_z_per_TPa": [4.99, 5.48, 11.8], "longitudinal_sound_speed_km_per_s": 2.85, "transverse_sound_speed_km_per_s": 1.27, "mean_sound_speed_km_per_s": 1.43, "debye_temperature_K": 161, "minimum_lattice_thermal_conductivity_W_per_m_K": 0.43}, "ground_state": {"method": "r²SCAN", "program": "dft", "energy_above_hull_meV_per_atom": 51, "magnetic_order": "none"}, "notes_on_the_results": {"notes": ["The crystal is so anisotropic that its polycrystal's shear modulus, and what follows from that, is only a rough guide.", "The remaining notes are on the crystal's structure and ground state.", "Another structure of this formula, one from the Materials Project in space group P2_1/m, lies 38 meV per atom below the crystal."]}, "run_times": {"this_property": ["r²SCAN relaxation in a fixed cell for the elastic constants, 9 runs (8 atoms, 128 k-points): from 5 s (6 steps) to 31 s (5 steps) on 16 vCPUs, summing to 2.4 min."]}}